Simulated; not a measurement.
{"formula": "K4U3NbO12", "space_group": "Im-3m", "property": "Bader charges", "method": {"name": "r²SCAN+U (U = 1 eV on uranium), with Bader's analysis of the density", "program": "our DFT code", "known_error": "In our tests on over 100 crystals, our DFT code's and VASP's mean charges of an element differed by 0.01 e in the median, and by about 0.3 e at most, in perchlorates, where our DFT code's match a calculation with all the electrons."}, "notes": ["A Bader charge is not an oxidation state: in a salt it's usually smaller, and in an alloy it also counts how the atoms share the space.", "Our own script averages the atoms' charges, and gives any maximum of the density on a bond between two like atoms of a non-metal or metalloid to those atoms.", "The values leave out spin–orbit coupling.", "The remaining notes are on the crystal's structure and ground state.", "The ground state's moments on uranium are the spins alone, without the orbital moments that spin–orbit coupling brings. The real moments on uranium, and their order, may be quite different, or they may vanish.", "In our tests on UO₂, CeO₂ and CeF₃, the gap in r²SCAN+U was about 1 to 3 eV too narrow (against the measured gaps in Chen and Kaltsoyannis, J. Phys. Chem. C 126, 11426, 2022; Lukens et al., Chemical Science, 2023; and Itoh et al., Journal of Luminescence, 2009).", "With spin–orbit coupling a gap in r²SCAN+U is usually too narrow, so it needn't be nearer the real one than the gap without.", "r²SCAN+U can choose the wrong magnetic order, or give one to a crystal that really has none."], "caution": "The crystal's structure or ground state is in some doubt; see the notes after the results.", "values": {"mean_charges_e": {"K": 0.85, "U": 2.84, "Nb": 2.88, "O": -1.23}, "mean_basin_volumes_Å3": {"K": 17.7, "U": 15.1, "Nb": 9.3, "O": 14.8}}, "structure": {"cell": {"a": 8.464}, "sites": [["K", "8c", 0.25, 0.25, 0.25], ["U", "6b", 0, 0.5, 0.5], ["Nb", "2a", 0, 0, 0], ["O", "12d", 0.25, 0, 0.5], ["O", "12e", 0.2391, 0, 0]], "relaxed_in": "r²SCAN+U (U = 1 eV on uranium)", "starting_structure": "a calculated one from the Alexandria database"}, "ground_state": {"method": "r²SCAN+U", "program": "our DFT code", "energy_above_hull_meV_per_atom": 22, "magnetic_order": "antiferromagnetic"}, "notes_on_the_results": {"notes": ["The remaining notes are on the crystal's structure and ground state.", "The ground state's band edges weren't searched for again with spin–orbit coupling, so its gap with that may be too wide."]}, "run_times": {"this_property": ["Our DFT code, r²SCAN+U single point with Bader charges (40 atoms, 108 k-points, spin-polarised): 53 s on 16 vCPUs (Intel Xeon)."]}}